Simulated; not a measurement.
{"formula": "Sr2CaPdPt6B2", "space_group": "R-3m", "property": "electric field gradients and quadrupole couplings", "method": {"name": "r²SCAN", "program": "our DFT code", "known_error": "These runs use's own PAW data, which differ from the ground state's."}, "notes": ["The gradients are for atoms at rest. Vzz is the tensor's principal value of largest size. A coupling is the size of eQVzz/h, for the isotope's tabulated quadrupole moment Q (Stone, IAEA, INDC(NDS)-0833, 2021).", "Spin–orbit coupling is left out, which can move the gradients at and beside Pt. In our tests it moved some heavy elements' by next to nothing, and Bi's in Bi₂Se₃ by over half.", "We haven't compared a gradient at Pt with measurement, so the known error doesn't cover it."], "caution": "Some of these results are doubtful; see the notes after them.", "structure": {"cell": {"a": 5.545, "c": 23.193}, "sites": [["Sr", "6c", 0, 0, 0.1422], ["Ca", "3a", 0, 0, 0], ["Pd", "3b", 0, 0, 0.5], ["Pt", "18h", 0.1657, 0.8343, 0.3974], ["B", "6c", 0, 0, 0.3317]], "relaxed_in": "r²SCAN", "starting_structure": "a calculated one from the Open Quantum Materials Database"}, "values": {"sites": {"Sr": {"Vzz_1e21_V_per_m2": -1.42, "asymmetry": 0.0, "isotope": "87Sr", "quadrupole_coupling_size_MHz": 10.4, "highest_NQR_line_MHz": 1.74}, "Ca": {"Vzz_1e21_V_per_m2": 3.63, "asymmetry": 0.0, "isotope": "43Ca", "quadrupole_coupling_size_MHz": 3.58, "highest_NQR_line_MHz": 0.766}, "Pd": {"Vzz_1e21_V_per_m2": -11.6, "asymmetry": 0.0, "isotope": "105Pd", "quadrupole_coupling_size_MHz": 185, "highest_NQR_line_MHz": 55.4}, "Pt": {"Vzz_1e21_V_per_m2": -21.5, "asymmetry": 0.41, "Vzz_axis": "at 34° to its shortest bond (to B)"}, "B": {"Vzz_1e21_V_per_m2": -0.29, "asymmetry": 0.0, "isotope": "11B", "quadrupole_coupling_size_MHz": 0.285, "highest_NQR_line_MHz": 0.142}}}, "ground_state": {"method": "r²SCAN", "program": "our DFT code", "energy_above_hull_meV_per_atom": 0, "magnetic_order": "none"}, "notes_on_the_results": {"notes": ["By Löwdin's projections in our DFT code, Pt's d orbitals hold 8.92 electrons, and dxy + dx²−y² − (dxz + dyz)/2 − dz² is +0.18, with z along the axis of Vzz. These counts move charge from anions to cations, so they compare only between sites with like neighbours, and to about 0.03 electron. A positive imbalance makes Vzz more positive, but uneven p orbitals, which aren't counted, often outweigh it.", "The gradient at Pd and Pt is what is left of large parts that cancel. In our repeats of gradients over 0.3 × 10²¹ V/m² that passed our other checks, our DFT code's and VASP's sizes differed by over a quarter at 3 of 36 sites of Pd.", "At Sr, Ca, Pd and B, a coarser mesh of k-points may change the gradient by up to a quarter, or by 0.04 × 10²¹ V/m² where it is small."]}, "run_times": {"this_property": ["Our DFT code, r²SCAN single point with electric field gradients (12 atoms, 1,323 k-points): 58 s on 4 vCPUs (Intel Xeon).", "Our DFT code, r²SCAN single point with electric field gradients on a coarser k-mesh as a check (12 atoms, 500 k-points): 74 s on 4 vCPUs (Intel Xeon).", "Our DFT code, r²SCAN single point (12 atoms, 500 k-points): 33 s on 4 vCPUs (AMD EPYC).", "Together these used 11 vCPU-minutes."]}}